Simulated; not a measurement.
{"formula": "Ba2Si", "space_group": "Fm-3m", "property": "phonon spectrum", "method": {"name": "harmonic phonons by finite displacements in r²SCAN", "program": "The DFT code for the forces and phonopy 4.13 for the interpolation, with our own scripts for the force constants and sums", "known_error": "In our tests of r²SCAN on insulators without moments, the highest optical frequency at Γ, without any longitudinal shift, was typically 1.3% from the measured one (91 crystals) and the entropy at 298 K 1.2% (62), with nine in ten within about 6 and 4%, but one soft polar mode was 30% too low."}, "notes": ["The force constants are from frozen waves at 8 distinct wavevectors, on a superlattice that is at least 22 Å across.", "The sums over the modes are given whether or not the crystal survives to each temperature, and leave out anharmonicity and thermal expansion.", "An instability between the calculated wavevectors could be missed, as could a weak one to a uniform strain.", "The Debye temperature is that of a Debye spectrum with the same mean frequency, and can lie far from the usual one, which rests on the sound waves.", "The dispersion's lines are in the reciprocal axes of the conventional cell, and run from Γ up to the wave that doubles the primitive cell. A point with * is interpolated, which is least sure for the lowest branches, and can make a real mode imaginary. Without the LO–TO splitting, its longitudinal modes may be too low at ζ = 0, and any interpolated point is less sure."], "caution": "Some of these results are doubtful; see the notes after them.", "values": {"has_imaginary_modes": false, "highest_frequency_cm-1": 209, "optical_frequencies_at_gamma_cm-1": [76, 76, 76, 166, 166, 166], "frequencies_at_zone_boundary_cm-1": {"X": [30, 50, 50, 76, 76, 99, 141, 141, 209], "L": [51, 51, 64, 74, 74, 80, 154, 154, 200]}, "dispersion_cm-1": {"(ζ, 0, 0)": {"ζ = 0": [0, 0, 0, 76, 76, 76, 166, 166, 166], "ζ = 1/4*": [15, 15, 37, 72, 77, 77, 165, 165, 180], "ζ = 1/2": [30, 30, 58, 69, 78, 78, 157, 157, 201], "ζ = 3/4*": [40, 43, 43, 77, 77, 91, 146, 146, 209], "ζ = 1": [30, 50, 50, 76, 76, 99, 141, 141, 209]}, "(ζ, ζ, 0)": {"ζ = 0": [0, 0, 0, 76, 76, 76, 166, 166, 166], "ζ = 1/4*": [22, 33, 43, 71, 74, 78, 162, 164, 190], "ζ = 1/2": [41, 58, 60, 66, 73, 84, 152, 170, 196], "ζ = 3/4*": [36, 53, 55, 72, 81, 94, 144, 168, 197], "ζ = 1": [30, 50, 50, 76, 76, 99, 141, 141, 209]}, "(ζ, ζ, ζ)": {"ζ = 0": [0, 0, 0, 76, 76, 76, 166, 166, 166], "ζ = 1/8*": [18, 18, 26, 75, 76, 76, 165, 165, 178], "ζ = 1/4": [35, 35, 50, 71, 75, 75, 161, 161, 196], "ζ = 3/8*": [47, 47, 64, 73, 74, 74, 156, 156, 201], "ζ = 1/2": [51, 51, 64, 74, 74, 80, 154, 154, 200]}}, "density_of_states": {"bin_width_cm-1": 20, "percent_of_modes": [1, 7, 23, 25, 11, 0, 0, 13, 9, 8, 4]}, "mean_frequency_cm-1": 99, "mean_frequency_by_element_cm-1": {"Ba": 65, "Si": 166}, "debye_temperature_of_the_mean_frequency_K": 189, "widest_gap_cm-1": 42, "branch_groups": [{"branches": 6, "range_cm-1": [0, 99], "kinetic_energy_percent": {"Ba": 98}}, {"branches": 3, "range_cm-1": [141, 209], "kinetic_energy_percent": {"Si": 96}}], "zero_point_energy_meV_per_atom": 18.4, "vibrational_free_energy_meV_per_atom": {"50 K": 16, "100 K": 8, "200 K": -24, "298 K": -68, "600 K": -247, "1000 K": -545}, "vibrational_entropy_J_per_K_mol_atoms": {"50 K": 10.3, "100 K": 22.5, "200 K": 38.0, "298 K": 47.6, "600 K": 64.8, "1000 K": 77.5}, "isochoric_heat_capacity_J_per_K_mol_atoms": {"50 K": 14.2, "100 K": 20.6, "200 K": 23.7, "298 K": 24.3, "600 K": 24.8, "1000 K": 24.9}, "isochoric_specific_heat_at_298_K_J_per_g_K": 0.241, "mean_on_site_force_constant_N_per_m": {"Ba": 38, "Si": 47}, "rms_displacement_along_one_axis_at_298_K_Å": {"Ba": 0.139, "Si": 0.129}, "rms_displacement_along_one_axis_at_0_K_Å": {"Ba": 0.046, "Si": 0.063}}, "structure": {"cell": {"a": 7.991}, "sites": [["Ba", "8c", 0.25, 0.25, 0.25], ["Si", "4a", 0, 0, 0]], "relaxed_in": "r²SCAN", "starting_structure": "a calculated one from the Open Quantum Materials Database"}, "ground_state": {"method": "r²SCAN", "program": "dft", "energy_above_hull_meV_per_atom": 32, "magnetic_order": "none"}, "notes_on_the_results": {"notes": ["With so small a gap the electrons are smeared by 0.15 eV, as a metal's are, which can put some of them across it.", "The band gap in r²SCAN is too small for Born charges, so the LO–TO splitting is left out near Γ, and the top of each band of modes may be too low. So may the highest frequency, and any gap between the bands may be too wide or not be real.", "The zone's boundary is listed only where a wave doubles the cell. The softest mode there has 100% of its kinetic energy on Ba, and moves the atoms mostly along the wavevector. Ba moves furthest.", "The remaining notes are on the crystal's structure and ground state.", "The crystal lies 32 meV per atom above another structure of this formula, one from the Materials Project in space group Pnma.", "In r²SCAN, a gap as narrow as this crystal's is often half the real one, or less."]}, "run_times": {"this_property": ["r²SCAN single point (3 atoms, 12×12×12 k-mesh): 18 s on 4 vCPUs (Intel Xeon).", "r²SCAN single point, 14 runs: from 28 s to 2.4 min (both of those: 12 atoms, 432 k-points) on 16 vCPUs, summing to 20 min.", "phonopy, phonon spectrum and thermal properties from given force constants (3 atoms): 2 s on 4 vCPUs (AMD EPYC).", "phonopy, phonon density of states from given force constants (3 atoms): 2 s on 4 vCPUs (AMD EPYC).", "phonopy, phonon dispersion from given force constants (3 atoms): 1 s on 4 vCPUs (AMD EPYC).", "Together these used 5.3 vCPU-hours."]}}